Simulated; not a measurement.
{"formula": "Rb2CeUTe4", "space_group": "P2/m", "property": "orbital make-up of the electronic states", "method": {"name": "r²SCAN+rVV10, with Löwdin's projections of the states", "program": "our DFT code", "known_error": "In our tests on 61 crystals, our DFT code and VASP agreed within 0.05 eV on a centre and 1 point on a share nine times in ten, but another choice of orbitals often changes a share by 10 to 60% of itself, and typically moves a centre by 0.1 eV, or by 0.3 for an early metal's d and 0.7 for a metal's p."}, "notes": ["Our DFT code projects the states on free atoms' orbitals, made orthogonal by Löwdin's method, and our own script averages over energy, so counts and shares are approximate.", "A shell's centre is the mean energy of the middle 80% of its filled states, over all its element's atoms, and its marks are the means around their 10% and 90% points. Its count includes its share of the bonds, so a formally empty shell has one too.", "Energies are from the valence-band top, and states are counted down to −12 eV, or −17 for Rb 4p, Ce 5d, U 6d, Te 5s and Te 5p. A shell may have gaps between its marks, so its centre is a mean and needn't be a level. Weight in a distant band can pull a mark far out, and the centre too.", "In reality the 5f states of U are much changed by spin–orbit coupling and by correlation, which are left out, so their figures are only a rough guide.", "The shares of the highest filled and the lowest empty state are means over any states that are degenerate with them. Those within 0.3 eV can differ, since a flatter band nearby can outweigh that state.", "The rest of the states lies in shells that aren't named, such as most elements' outer s, or in no orbital, as between the atoms. Most metals' empty p shells aren't projected on, so their neighbours' counts and shares take in part of that weight.", "The d shells of Ce and U are wide enough to take in part of the neighbours' states, so their weight in the filled states can be too high.", "These states are calculated without spin–orbit coupling, which would split Ce 4f, Rb 4p and Te 5p.", "The remaining notes are on the crystal's structure and ground state.", "r²SCAN leaves the 4f electron of trivalent Ce at the Fermi level, which can make an insulator a metal. A partly filled 4f shell has several states in r²SCAN, and a calculation can end in one that is up to 0.1 eV per atom above the lowest.", "A partly filled 5f shell has several states in r²SCAN, and a calculation can end in one that is up to 0.1 eV per atom above the lowest, with another gap and another ranking of the magnetic orders.", "The ground state's moments on uranium are the spins alone, without the orbital moments that spin–orbit coupling brings. The real moments on uranium, and their order, may be quite different, or they may vanish.", "Spin–orbit coupling, which is left out, splits the 5f bands of uranium, and may change the band gap markedly.", "Beside the open 4f shell of trivalent Ce, Eu or Yb, the gap in r²SCAN+rVV10 usually opens at the 4f levels, and was 4 to 8 times too narrow in our tests on five oxides.", "r²SCAN+rVV10 can choose the wrong magnetic order, or give one to a crystal that really has none."], "caution": "The crystal's structure or ground state is in some doubt; see the notes after the results.", "values": {"filled_shells": {"Rb 4p": {"electrons_per_atom": 6.0, "centre_eV": -12.15, "lower_mark_eV": -12.3, "upper_mark_eV": -11.7}, "Ce 5d": {"electrons_per_atom": 1.8, "centre_eV": null, "lower_mark_eV": null, "upper_mark_eV": -2.2}, "Ce 4f": {"electrons_per_atom": 1.2, "centre_eV": -0.65, "lower_mark_eV": -2.0, "upper_mark_eV": -0.5}, "U 6d": {"electrons_per_atom": 1.9, "centre_eV": null, "lower_mark_eV": null, "upper_mark_eV": -2.3}, "U 5f": {"electrons_per_atom": 3.2, "centre_eV": -0.18, "lower_mark_eV": -1.4, "upper_mark_eV": 0.0}, "Te 5s": {"electrons_per_atom": 1.7, "centre_eV": -10.97, "lower_mark_eV": -11.6, "upper_mark_eV": -10.8}, "Te 5p": {"electrons_per_atom": 4.7, "centre_eV": -2.62, "lower_mark_eV": -3.6, "upper_mark_eV": -1.9}}, "shares_within_0.3_eV_of_the_valence_band_top_percent": {"U 5f": 94, "Te 5p": 2, "Ce 5d": 1, "Ce 4f": 1, "U 6d": 1, "the rest": 1}, "shares_within_0.3_eV_of_the_conduction_band_bottom_percent": {"Ce 4f": 85, "U 6d": 5, "Ce 5d": 4, "Te 5p": 2, "U 5f": 2, "the rest": 2}, "shares_of_the_highest_filled_state_percent": {"U 5f": 93, "Te 5p": 4, "Ce 4f": 3}, "shares_of_the_lowest_empty_state_percent": {"Ce 4f": 92, "U 6d": 6, "Te 5p": 1, "the rest": 1}, "other_spins_edge_below_the_valence_band_top_eV": 1.42, "other_spins_edge_above_the_conduction_band_bottom_eV": 0.28, "top_and_bottom_have_opposite_spins": false}, "structure": {"cell": {"a": 8.049, "b": 4.653, "c": 8.84, "beta": 107.64}, "sites": [["Rb", "1a", 0, 0, 0], ["Rb", "1e", 0.5, 0.5, 0], ["Ce", "1f", 0, 0.5, 0.5], ["U", "1g", 0.5, 0, 0.5], ["Te", "2m", 0.2382, 0, 0.7084], ["Te", "2n", 0.2658, 0.5, 0.2925]], "relaxed_in": "r²SCAN+rVV10", "starting_structure": "a calculated one from the Alexandria database"}, "ground_state": {"method": "r²SCAN+rVV10", "program": "our DFT code", "energy_above_hull_meV_per_atom": 6, "magnetic_order": "ferromagnetic", "kind_of_order_is_decided_in_this_method": false}, "notes_on_the_results": {"notes": ["Part of Ce 5d lies far down, among the s bands, which pull its lower mark down to −9.4 eV, and can pull its centre too, which comes out at −3.34 eV, so neither is given as a value.", "Part of U 6d lies far down, among the s bands, which pull its lower mark down to −10.9 eV, and can pull its centre too, which comes out at −3.72 eV, so neither is given as a value.", "The highest energy at which Rb 4p holds most of the states is −11.99 eV, and the next band begins 0.35 eV above that.", "The remaining notes are on the crystal's structure and ground state.", "The magnetic order is undecided, since the states that were compared may fill their orbitals differently."]}, "run_times": {"this_property": ["Our DFT code, r²SCAN+rVV10 single point with density of states (8 atoms, 112 k-points, 672-point k-mesh for the density of states, spin-polarised): 5.4 min on 16 vCPUs (Intel Xeon)."]}}